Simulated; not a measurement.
{"formula": "La2PdAu3Sn2", "space_group": "P3m1", "property": "relaxed structure and formation energy", "method": {"name": "r²SCAN", "program": "dft", "known_error": "On alloys and other crystals with few anions or none in our tests, it missed measured formation enthalpies by 0.05 eV per atom and volumes by 1.5% on average. Its competing phases and elements may have used any of our builds. Put on one zero, their energies agreed within 0.13 meV per atom in nine of ten, but about one magnetic run in fifty ended in another state."}, "notes": ["A learned potential took the relaxation's first steps, and DFT finished it. No distortion of lower symmetry was looked for, except any that an order of spins or orbitals brings, so the crystal may be unstable against one.", "The values with spin–orbit coupling rest on a further run, with no atom moved. All the others leave it out.", "The hull is built from a list of measured and predicted phases of these elements, in the same method. Most of those were relaxed by a learned potential and then loosely by DFT, which in a few left the potential's cell as it was.", "In our tests the cohesive energies of 22 transition metals missed by 0.4 eV per atom on average, and a compound carries its elements' errors in proportion.", "The states at the Fermi level are averaged over about 0.1 eV.", "A label such as La1 counts that element's sites, in the structure's order.", "The formation energy is relative to double hcp La, fcc Pd (ferromagnetic in r²SCAN, unlike the real metal; the moments lower that metal by about 10 meV per Pd atom), fcc Au and grey Sn.", "Our list of phases has no other structure of this formula, so none was compared.", "r²SCAN puts grey tin, the reference for Sn, about 0.1 eV per atom too far below white tin, the metal (against the real difference in Mehl et al., arXiv:2010.07168). So a metal's formation energy can be about 0.1 eV too high for each Sn atom, as our fit to measured intermetallics also finds, with a wide scatter. That changes its energy above the hull only where elemental Sn is a competing phase."], "structure": {"cell": {"a": 4.739, "c": 9.708}, "sites": [["La", "1a", 0, 0, 0], ["La", "1b", "1/3", "2/3", 0.498], ["Pd", "1a", 0, 0, 0.3264], ["Au", "1a", 0, 0, 0.6463], ["Au", "1b", "1/3", "2/3", 0.1664], ["Au", "1b", "1/3", "2/3", 0.8544], ["Sn", "1c", "2/3", "1/3", 0.2653], ["Sn", "1c", "2/3", "1/3", 0.7479]], "relaxed_in": "r²SCAN", "before_relaxation": {"source": "a calculated one from the Open Quantum Materials Database", "space_group": "P3m1", "cell": {"a": 4.799, "c": 9.626}, "sites": [["La", "1a", 0, 0, 0], ["La", "1b", "1/3", "2/3", 0.499], ["Pd", "1a", 0, 0, 0.3295], ["Au", "1a", 0, 0, 0.6452], ["Au", "1b", "1/3", "2/3", 0.1642], ["Au", "1b", "1/3", "2/3", 0.8535], ["Sn", "1c", "2/3", "1/3", 0.2676], ["Sn", "1c", "2/3", "1/3", 0.7494]]}}, "values": {"formation_energy_eV_per_atom": -0.791, "energy_above_hull_meV_per_atom": 51, "cohesive_energy_eV_per_atom": 4.38, "band_gap_eV": 0.0, "states_at_fermi_level_per_eV_per_atom": 0.64, "unenhanced_sommerfeld_coefficient_mJ_per_K2_per_mol_of_atoms": 1.51, "density_g_per_cm3": 10.66, "volume_Å3_per_atom": 23.6, "magnetic_order": "none", "formation_energy_with_spin_orbit_eV_per_atom": -0.797, "band_gap_with_spin_orbit_eV": 0.0, "states_at_fermi_level_with_spin_orbit_per_eV_per_atom": 0.65, "dimensions_of_bonding": 3, "is_polar": true, "nearest_neighbours_Å": {"Pd–Sn": 2.8, "Au–Sn": 2.9, "La–Au": 3.08}, "neighbours": {"La1": "7 Au (3 at 3.08, 3 at 3.18 and 1 at 3.43 Å), 1 Pd at 3.17 Å and 6 Sn (3 at 3.67 and 3 at 3.76 Å)", "La2": "5 Au (3 at 3.09, 1 at 3.22 and 1 at 3.46 Å), 3 Pd at 3.20 Å and 6 Sn (3 at 3.55 and 3 at 3.66 Å)", "Pd": "3 Sn at 2.80 Å, 4 Au (1 at 3.11 and 3 at 3.15 Å) and 4 La (1 at 3.17 and 3 at 3.20 Å)", "Au1": "3 Sn at 2.91 Å, 4 La (3 at 3.09 and 1 at 3.43 Å), 1 Pd at 3.11 Å and 3 Au at 3.40 Å", "Au2": "3 Sn at 2.90 Å, 1 Au at 3.03 Å, 3 Pd at 3.15 Å and 4 La (3 at 3.18 and 1 at 3.22 Å)", "Au3": "3 Sn at 2.92 Å, 4 Au (1 at 3.03 and 3 at 3.40 Å) and 4 La (3 at 3.08 and 1 at 3.46 Å)", "Sn1": "3 Pd at 2.80 Å, 3 Au at 2.90 Å and 6 La (3 at 3.55 and 3 at 3.76 Å)", "Sn2": "6 Au (3 at 2.91 and 3 at 2.92 Å) and 6 La (3 at 3.66 and 3 at 3.67 Å)"}, "lowest_mixture_of_other_formulas": [{"formula": "La2Pd3AuSn4", "space_group": "P-4m2", "share_of_atoms": 0.417, "formation_energy_eV_per_atom": -0.827, "structure_is_from": "Alexandria"}, {"formula": "LaAu3", "space_group": "P2_1/m", "share_of_atoms": 0.333, "formation_energy_eV_per_atom": -0.774, "structure_is_from": "our own calculations"}, {"formula": "LaAuSn", "space_group": "P6_3mc", "share_of_atoms": 0.25, "formation_energy_eV_per_atom": -0.956, "structure_is_from": "the Materials Project"}], "energy_above_that_mixture_meV_per_atom": 51}, "notes_on_the_results": {"notes": ["No lower state came from starting with parallel spins."]}, "run_times": {"relaxation_and_ground_state": ["The learned potential PET-MAD, first guess at the structure, which DFT may not use (8 atoms): 12 s on 4 vCPUs (AMD EPYC).", "r²SCAN single point, 5 runs (8 atoms): from 17 s (243 k-points, light settings) to 36 s (243 k-points, spin-polarised, light settings) on 4 vCPUs (AMD EPYC), summing to 2.1 min.", "r²SCAN relaxation, 2 runs (8 atoms): 13 s (243 k-points, 6 steps) and 29 s (540 k-points, 5 steps) on 16 vCPUs (AMD EPYC).", "r²SCAN single point with band energies (8 atoms, 243 k-points, bands at 153 k-points): 18 s on 16 vCPUs (AMD EPYC).", "r²SCAN single point with density of states (8 atoms, 108 k-points, 864-point k-mesh for the density of states): 29 s on 4 vCPUs (AMD EPYC).", "r²SCAN+SOC single point with density of states (8 atoms, 108 k-points, 864-point k-mesh for the density of states): 31 s on 16 vCPUs (AMD EPYC).", "Together these used 35 vCPU-minutes."]}}